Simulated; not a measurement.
{"material": "amorphous In₇₁Sn₂₉ oxide", "nominal_atomic_percent": {"In": 26.84, "O": 62.19, "Sn": 10.96}, "how_its_cells_were_made": "The learned potential PET-MAD-S 1.6 cooled 6 melts of about 100 atoms (starting temperature 3400 to 4100 K) at 75 to 260 K/ps, with its pressure corrected to DFT's, to 45% of their starting temperature, and then to 300 K in a few ps. VASP, in r²SCAN+rVV10 without spin, then relaxed each glass's atoms and volume at 0 K. Springs kept the hot anions from pairing. So fast a quench leaves more disorder than a real glass has, and the composition may really crystallise or unmix.", "cells": 6, "density": {"method": "The volume that VASP's r²SCAN+rVV10 gave after the learned potential's quench.", "known_error": "It was 4% from the measured density (root mean square) in 45 oxide glasses and dense films.", "g_per_cm3": 6.83}, "thermal_conductivity": {"method": "Calculated by the harmonic theory of Allen and Feldman, in r²SCAN+rVV10 without spin, by our plane-wave PAW DFT code. That relaxed each cell's atoms again at its volume, to 0.003 eV/Å, and found its force constants by perturbation theory, at 500 eV and Γ. They were interpolated to 4×4×4 wavevectors, with the long-ranged forces of the Born charges. A mode's diffusivity sums its couplings to the others by the heat flux, and we gave that sum's delta function a Gaussian's standard deviation of 0.99 to 1.1 meV, which is four spacings of the lower half of the modes. The modes have Bose–Einstein statistics, and the structure is frozen at every temperature. Anharmonicity, the long free paths of sound waves, any electrons' heat and a film's interfaces are left out.", "known_error": "It usually reads low, and it failed its check on films. For about 55 bulk oxide glasses at room temperature, it gave a median 0.8 of the measured value, and 0.65 to 1.1 for eight in ten. About a quarter of those were measured as diffusivities, which we multiplied by our own heat capacities. For 19 oxide and nitride films the median was 0.8 too, but that range was 0.5 to 1.6, and it predicted the changes between one laboratory's films no better than assuming none. In–Zn and In–Ga–Zn oxides read 0.45 to 0.75, and no oxide of Hf or Zr could be checked. Other temperatures are nearly unchecked, and the cold values can be much lower still, as Si₃N₄'s was at 100 K.", "numerical_tests": "In tests on three to fourteen oxide cells each, other k-points, a higher cutoff or HSE06 moved the value at 300 K by under 2%. Twice the atoms moved Al₂O₃'s by 2%, and SiO₂'s by −1 ± 8%. VASP's force constants, with our own sum, agreed within 3% in two cells.", "cautions": ["Some of these results are doubtful; see the notes after them."], "at_300_k_w_per_m_k": 0.802, "its_standard_error_over_the_cells": 0.02, "by_cell_at_300_k_w_per_m_k": {"1": 0.746, "2": 0.804, "3": 0.772, "4": 0.826, "5": 0.847, "6": 0.819}, "thermal_diffusivity_at_300_k_mm2_per_s": 0.324, "by_temperature_w_per_m_k": {"100 K": 0.44, "150 K": 0.584, "200 K": 0.685, "250 K": 0.755, "300 K": 0.802, "400 K": 0.86, "500 K": 0.891, "600 K": 0.909}, "notes_on_the_results": {"cautions": ["In cell 4, the Bragg reflections are near or over our limit for a glass, so there may be some crystalline order."]}}, "minimum_thermal_conductivity": {"method": "Cahill and Pohl's formula, for comparison, with the speeds of sound from Voigt's averages of VASP's r²SCAN+rVV10 elastic constants. For those a learned potential proposed how the ions follow a strain.", "known_error": "For about 75 oxides and nitrides, the value at 300 K was a median 1.0 times the measured one, and 0.7 to 1.6 for eight in ten. Such cells' Young's moduli average about a fifth under the measured ones, so the speeds are probably a tenth low.", "longitudinal_and_transverse_speeds_km_per_s": [5.12, 2.58], "at_300_k_w_per_m_k": 0.92, "at_high_temperature_w_per_m_k": 1.0}, "thermodynamics": {"method": "Our harmonic sums over the same r²SCAN+rVV10 modes of our DFT code, at constant volume.", "known_error": "They weren't checked against measurements. They leave out anharmonicity, expansion, the glass transition and the configurational entropy.", "heat_capacity_j_per_g_k": {"100 K": 0.16, "150 K": 0.235, "200 K": 0.292, "250 K": 0.333, "300 K": 0.363, "400 K": 0.4, "500 K": 0.42, "600 K": 0.433}, "vibrational_entropy_at_300_k_j_per_k_and_mole_of_atoms": 21.5, "zero_point_energy_mev_per_atom": 62.8}, "vibrations": {"method": "Our sums over the same harmonic r²SCAN+rVV10 modes and Allen–Feldman diffusivities of our DFT code, with the cells pooled. A participation ratio is 1 where all atoms share a mode's energy equally.", "known_error": "They weren't checked against measurements. In four cells of various glasses, VASP's wavenumbers agreed within about 5 cm⁻¹ (root mean square). So small a cell describes the lowest band poorly, and overstates a localised mode's participation ratio.", "columns": ["per cent of the modes", "their mean diffusivity in mm²/s", "per cent of the conductivity at 300 K", "their mean participation ratio at Γ", "per cent of the infrared intensity at Γ, by the Born charges of every cell"], "by_wavenumber_per_cm": {"0 to 50": [1.7, 0.875, 5.8, 0.17, 0.2], "50 to 100": [9.1, 0.47, 16.6, 0.26, 1.3], "100 to 150": [11.9, 0.421, 19.1, 0.31, 2.1], "150 to 200": [9.8, 0.388, 14.1, 0.35, 4.1], "200 to 250": [8.5, 0.281, 8.6, 0.37, 6.4], "250 to 300": [7.2, 0.212, 5.2, 0.34, 8.6], "300 to 350": [6.8, 0.233, 5.1, 0.3, 12.3], "350 to 400": [6.7, 0.253, 5.2, 0.27, 14.9], "400 to 450": [6.7, 0.282, 5.3, 0.28, 15.5], "450 to 500": [6.7, 0.285, 5.0, 0.29, 12.0], "500 to 550": [6.7, 0.264, 4.2, 0.27, 7.8], "550 to 600": [6.0, 0.227, 3.0, 0.25, 5.5], "600 to 650": [5.3, 0.172, 1.8, 0.18, 4.1], "650 to 700": [3.9, 0.114, 0.8, 0.11, 2.7], "700 to 750": [2.3, 0.055, 0.2, 0.06, 1.8], "750 to 800": [0.6, 0.019, 0.0, 0.02, 0.6], "800 to 850": [0.1, 0.004, 0.0, 0.02, 0.1]}}, "dielectric_response": {"method": "Perturbation theory in r²SCAN+rVV10 by our DFT code, on a shifted 2×2×2 mesh, with the ions' part from the harmonic modes at Γ. One soft mode can dominate that part in a cell, so these are medians over every cell.", "known_error": "These weren't themselves checked against measurements. In 356 oxide cells both constants were a median 2% above those of a method in VASP, whose static constant erred by about 25% against measured oxides. That one was 1.6 to 1.8 times too high for five of nine films with much La or Zr, and only 0.4 to 0.6 of the four highest measured constants, those of Nb₂O₅, SrTa₂O₆, LaLuO₃ and a bismuth borate.", "electronic_dielectric_constant": 4.46, "static_dielectric_constant": 15.4, "mean_born_charges_e": {"In": 3.3, "O": -2.14, "Sn": 4.04}}, "notes_on_the_results": {"remarks": ["4 of the 6 melts showed Bragg peaks at first, and ended amorphous only when cooled again, faster."]}, "run_times": ["r²SCAN+rVV10 relaxation, perturbation theory with a field and Allen–Feldman sums in our DFT code, 6 runs (98 to 103 atoms): 512 to 753 s each on 16 vCPUs (AMD EPYC)."]}